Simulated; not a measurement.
{"material": "amorphous Zr₇₇Nb₂₃ oxide", "nominal_atomic_percent": {"Nb": 7.38, "O": 67.9, "Zr": 24.72}, "how_its_cells_were_made": "The learned potential PET-MAD-S 1.6 cooled 6 melts of about 102 atoms (starting temperature 3500 to 4100 K) at 77 to 91 K/ps, with its pressure corrected to DFT's, to 45% of their starting temperature, and then to 300 K in a few ps. VASP, in r²SCAN+rVV10 without spin, then relaxed each glass's atoms and volume at 0 K. Springs kept the hot anions from pairing. So fast a quench leaves more disorder than a real glass has, and the composition may really crystallise or unmix.", "cell": "Number 6 of 6. One cell's values scatter about the glass's.", "atoms_in_the_cell": {"Nb": 8, "O": 70, "Zr": 25}, "structure": {"method": "A learned potential's quench, last relaxed in r²SCAN+rVV10 by our DFT code.", "cubic_cell_side_angstrom": 10.847, "positions_angstrom": {"Nb": [[6.36, 9.62, 7.74], [4.33, 2.09, 8.82], [3.49, 8.37, 1.97], [2.75, 10.43, 9.82], [6.63, 3.26, 3.88], [9.84, 1.83, 2.34], [7.01, 3.36, 6.94], [9.97, 2.61, 7.67]], "O": [[9.28, 6.92, 9.03], [0.07, 3.45, 3.23], [1.27, 6.53, 9.65], [10.0, 6.64, 0.78], [2.29, 9.0, 8.12], [1.18, 1.43, 3.14], [10.62, 8.93, 10.32], [0.26, 0.36, 5.12], [5.93, 1.55, 3.1], [8.21, 8.89, 1.84], [1.38, 8.37, 2.26], [8.5, 3.18, 3.18], [8.65, 10.4, 10.38], [2.95, 6.73, 1.03], [5.47, 9.95, 3.66], [3.06, 10.16, 2.85], [8.88, 4.3, 7.54], [2.8, 0.96, 5.38], [6.0, 0.26, 8.84], [3.31, 0.61, 8.08], [7.08, 8.63, 9.51], [3.9, 7.42, 3.53], [6.27, 3.75, 1.82], [0.95, 10.81, 8.93], [0.29, 2.18, 0.84], [6.43, 2.18, 5.45], [0.18, 6.62, 7.17], [8.62, 1.76, 0.99], [8.5, 5.66, 2.78], [1.71, 10.69, 0.47], [5.28, 9.82, 6.26], [3.5, 3.71, 0.7], [6.83, 7.64, 6.79], [5.82, 2.62, 10.1], [8.79, 4.25, 10.61], [7.69, 4.33, 5.25], [6.71, 7.08, 3.7], [1.06, 4.71, 0.51], [2.19, 4.95, 2.87], [4.61, 6.57, 5.76], [10.8, 3.94, 5.81], [9.76, 1.68, 9.29], [7.7, 9.25, 4.55], [8.04, 10.15, 7.15], [10.18, 9.01, 4.14], [3.11, 5.58, 8.0], [1.83, 9.19, 5.16], [5.29, 8.56, 1.5], [10.76, 6.43, 3.6], [4.8, 6.0, 9.89], [1.95, 6.32, 5.43], [7.66, 2.23, 8.21], [7.14, 6.77, 0.36], [10.67, 9.22, 6.87], [5.18, 3.11, 7.44], [3.04, 3.31, 9.1], [6.64, 5.22, 7.65], [0.84, 1.83, 7.06], [3.54, 2.02, 2.6], [9.17, 1.73, 6.22], [6.35, 0.51, 0.86], [10.35, 10.77, 1.9], [4.91, 8.23, 8.44], [2.58, 3.83, 5.52], [3.85, 1.05, 10.53], [0.38, 4.1, 8.52], [8.63, 0.64, 3.63], [3.58, 8.94, 10.64], [5.14, 4.3, 4.13], [9.14, 6.65, 5.39]], "Zr": [[4.96, 6.39, 7.7], [3.46, 5.43, 4.37], [1.5, 4.97, 6.96], [4.17, 0.62, 3.97], [8.61, 7.67, 3.47], [2.93, 5.21, 10.17], [0.98, 10.19, 3.3], [1.17, 2.36, 5.04], [9.57, 4.7, 4.26], [0.94, 6.43, 1.82], [1.87, 3.12, 1.82], [1.65, 10.59, 6.79], [10.63, 0.27, 10.62], [8.71, 8.31, 10.73], [9.15, 10.51, 5.48], [5.04, 2.2, 1.14], [0.55, 8.17, 8.63], [7.64, 5.04, 1.11], [8.39, 6.34, 7.24], [5.7, 8.17, 4.89], [7.12, 10.51, 2.61], [7.53, 1.21, 10.04], [0.46, 7.69, 5.38], [10.37, 5.26, 9.99], [5.46, 7.84, 10.44]]}}, "density": {"method": "The volume that VASP's r²SCAN+rVV10 gave after the learned potential's quench.", "known_error": "It was 4% from the measured density (root mean square) in 45 oxide glasses and dense films.", "g_per_cm3": 5.39}, "thermal_conductivity": {"method": "Calculated by the harmonic theory of Allen and Feldman, in r²SCAN+rVV10 without spin, by our plane-wave PAW DFT code. That relaxed the cell's atoms again at its volume, to 0.003 eV/Å, and found its force constants by perturbation theory, at 500 eV and Γ. They were interpolated to 4×4×4 wavevectors, with the long-ranged forces of the Born charges. A mode's diffusivity sums its couplings to the others by the heat flux, and we gave that sum's delta function a Gaussian's standard deviation of 1.1 meV, which is four spacings of the lower half of the modes. The modes have Bose–Einstein statistics, and the structure is frozen at every temperature. Anharmonicity, the long free paths of sound waves, any electrons' heat and a film's interfaces are left out.", "known_error": "It usually reads low, and it failed its check on films. For about 55 bulk oxide glasses at room temperature, it gave a median 0.8 of the measured value, and 0.65 to 1.1 for eight in ten. About a quarter of those were measured as diffusivities, which we multiplied by our own heat capacities. For 19 oxide and nitride films the median was 0.8 too, but that range was 0.5 to 1.6, and it predicted the changes between one laboratory's films no better than assuming none. In–Zn and In–Ga–Zn oxides read 0.45 to 0.75, and no oxide of Hf or Zr could be checked. Other temperatures are nearly unchecked, and the cold values can be much lower still, as Si₃N₄'s was at 100 K.", "at_300_k_w_per_m_k": 1.04, "along_x_y_and_z_at_300_k_w_per_m_k": [1.05, 1.04, 1.04], "by_temperature_w_per_m_k": {"100 K": 0.495, "150 K": 0.705, "200 K": 0.858, "250 K": 0.966, "300 K": 1.04, "400 K": 1.14, "500 K": 1.19, "600 K": 1.22}}, "dielectric_response": {"method": "Perturbation theory in r²SCAN+rVV10 by our DFT code, on a shifted 2×2×2 mesh, with the ions' part from the harmonic modes at Γ. One soft mode can dominate that part in a cell.", "known_error": "These weren't themselves checked against measurements. In 356 oxide cells both constants were a median 2% above those of a method in VASP, whose static constant erred by about 25% against measured oxides. That one was 1.6 to 1.8 times too high for five of nine films with much La or Zr, and only 0.4 to 0.6 of the four highest measured constants, those of Nb₂O₅, SrTa₂O₆, LaLuO₃ and a bismuth borate.", "electronic_dielectric_constant": 4.88, "static_dielectric_constant": 23.6, "mean_born_charges_e": {"Nb": 5.95, "O": -2.57, "Zr": 5.3}}, "run_times": ["r²SCAN+rVV10 relaxation, perturbation theory with a field and Allen–Feldman sums in our DFT code (103 atoms): 543 s on 16 vCPUs (AMD EPYC)."]}